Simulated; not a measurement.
{"formula": "Ba5TiN4F2", "space_group": "Amm2", "property": "elastic stiffness", "method": {"name": "r²SCAN, from the stresses under strains of about 1% with the atoms relaxed, at 0 K", "program": "dft", "known_error": "In our tests of r²SCAN on semiconductors and insulators without moments, the bulk modulus was typically 6% from the measured one (167 crystals), and the shear modulus 4%, mostly too high (57)."}, "notes": ["The constants are the independent ones, in Voigt's notation, with x along a and y in the plane of a and b.", "The first three moduli are a polycrystal's, as Hill's means of Reuss's and Voigt's bounds, and they give the sound speeds and the Debye temperature. The hydrostatic bulk modulus is a single crystal's, in the limit of zero pressure. The minimum conductivity is Cahill's estimate of what vibrations alone would carry in the same solid fully disordered, at high temperature, and isn't the crystal's.", "An elastically stable crystal can still have unstable vibrations."], "structure": {"cell": {"a": 7.783, "b": 10.2, "c": 6.37}, "sites": [["Ba", "2a", 0, 0, 0], ["Ba", "8f", 0.2824, 0.1815, 0.4902], ["Ti", "2b", 0.5, 0, 0.011], ["N", "4c", 0.2924, 0, 0.1878], ["N", "4e", 0.5, 0.1548, 0.8295], ["F", "4d", 0, 0.2187, 0.7577]], "relaxed_in": "r²SCAN", "starting_structure": "a calculated one from the Alexandria database"}, "values": {"bulk_modulus_GPa": 60.9, "shear_modulus_GPa": 20.0, "young_modulus_GPa": 54.0, "poisson_ratio": 0.35, "elastically_stable": true, "elastic_constants_GPa": {"C11": 94.4, "C12": 50.9, "C13": 38.6, "C22": 80.4, "C23": 38.4, "C33": 121, "C44": 12.9, "C55": 17.3, "C66": 20.0}, "density_g_per_cm3": 5.44, "hydrostatic_bulk_modulus_GPa": 60.5, "bulk_modulus_bounds_GPa": [60.5, 61.3], "shear_modulus_bounds_GPa": [18.7, 21.2], "universal_anisotropy_index": 0.69, "bulk_over_shear_modulus": 3.05, "young_moduli_along_x_y_z_GPa": [60.2, 50.0, 99.2], "linear_compressibilities_along_x_y_z_per_TPa": [4.89, 7.23, 4.42], "longitudinal_sound_speed_km_per_s": 4.01, "transverse_sound_speed_km_per_s": 1.92, "mean_sound_speed_km_per_s": 2.15, "debye_temperature_K": 232, "minimum_lattice_thermal_conductivity_W_per_m_K": 0.57}, "ground_state": {"method": "r²SCAN", "program": "dft", "energy_above_hull_meV_per_atom": 83, "magnetic_order": "none"}, "notes_on_the_results": {"notes": ["The remaining notes are on the crystal's structure and ground state.", "At its size, the gap in r²SCAN is typically 20 to 40% too narrow, by our tests, and can be under half the real one."]}, "run_times": {"this_property": ["r²SCAN relaxation in a fixed cell for the elastic constants, 7 runs (12 atoms, 96 k-points): from 11 s (2 steps) to 27 s (5 steps) on 16 vCPUs (Intel Xeon), summing to 2.4 min."]}}